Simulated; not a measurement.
{"formula": "Mg2Ni3O8", "space_group": "C2/m", "property": "dielectric response", "method": {"name": "r²SCAN+U (U = 2.4 eV on Ni) perturbation theory, at 0 K", "program": "dft", "known_error": "In our tests against measurements, in r²SCAN without a U, electronic permittivities over 5, in transition metals' compounds, were typically 16% too high (12 crystals), and static ones under 20 in those compounds were 13% off (10, mostly measured at room temperature)."}, "notes": ["In our tests on crystals that have gaps under 1.5 eV and no Pb or Bi, the electronic permittivity was up to 40% off.", "The indices and the reflectance, at normal incidence, hold well below the gap and above the vibrations, and the polarisability is by Clausius and Mossotti's relation. A single permittivity is a mean over directions, and the single index and the reflectance follow from the mean electronic permittivity. The principal indices are listed lowest first, and the birefringence is their spread.", "Tensors have x along a and y in the plane of a and b, and a Born tensor is that of the atom at its site's listed position, with a row for each direction of the field. An element's sites are numbered in the structure's order.", "The listed frequencies are harmonic, at Γ and transverse, with each degenerate set given once. Stability away from Γ wasn't calculated.", "The remaining notes are on the crystal's structure and ground state.", "In a compound of low-spin Fe, Co or Ni without moments, the gap in r²SCAN+U can be too wide as well as too narrow."], "caution": "Some of these results are doubtful; see the notes after them.", "values": {"static_permittivity": 11.6, "electronic_permittivity": 7.48, "ionic_permittivity": 4.15, "refractive_index": 2.73, "principal_refractive_indices": [2.316, 2.916, 2.927], "birefringence": 0.611, "reflectance_below_the_gap": 0.216, "electronic_polarisability_Å3_per_formula_unit": 20.4, "static_permittivity_tensor": [[9.32, 0, -0.2], [0, 12.6, 0], [-0.2, 0, 13.0]], "electronic_permittivity_tensor": [[5.63, 0, -0.88], [0, 8.57, 0], [-0.88, 0, 8.23]], "born_charges_e": [{"site": "Mg", "mean": 2.4, "tensor": [[2.98, 0, 0.35], [0, 1.94, 0], [0.52, 0, 2.26]]}, {"site": "Ni1", "mean": 2.29, "tensor": [[1.43, 0, -1.31], [0, 2.16, 0], [-1.99, 0, 3.27]]}, {"site": "Ni2", "mean": 2.6, "tensor": [[0.54, 0, -0.58], [0, 4.21, 0], [-0.13, 0, 3.06]]}, {"site": "O1", "mean": -1.59, "tensor": [[-0.62, 0, 0.38], [0, -2.36, 0], [-0.05, 0, -1.79]]}, {"site": "O2", "mean": -1.53, "tensor": [[-1.27, 0, 0.61], [0, -2.48, 0], [0.59, 0, -0.83]]}, {"site": "O3", "mean": -1.51, "tensor": [[-1.18, -0.59, -0.05], [-0.68, -1.19, -0.02], [0.04, 0.36, -2.16]]}], "infrared_active_frequencies_cm-1": [247, 255, 256, 327, 338, 348, 400, 437, 490, 520, 538, 589, 590, 614, 622, 632, 655, 696], "permittivity_that_each_adds": [0.15, 0.2, 0.64, 0.84, 0.14, 0.03, 0.0, 0.07, 0.05, 0.16, 0.01, 0.35, 0.54, 0.19, 0.18, 0.3, 0.18, 0.12], "other_optical_frequencies_cm-1": [244, 246, 292, 300, 308, 333, 390, 434, 475, 478, 530, 548, 577, 586, 597, 647, 663, 698], "highest_polar_longitudinal_frequency_cm-1": 727}, "structure": {"cell": {"a": 9.949, "b": 5.584, "c": 4.742, "beta": 108.07}, "sites": [["Mg", "4i", 0.2804, 0, 0.8562], ["Ni", "2a", 0, 0, 0], ["Ni", "4h", 0, 0.2544, 0.5], ["O", "4i", 0.103, 0, 0.402], ["O", "4i", 0.3918, 0, 0.564], ["O", "8j", 0.1122, 0.2263, 0.8911]], "relaxed_in": "r²SCAN+U (U = 2.4 eV on Ni)", "starting_structure": "a calculated one from the Alexandria database"}, "ground_state": {"method": "r²SCAN+U", "program": "dft", "energy_above_hull_meV_per_atom": 74, "magnetic_order": "none"}, "notes_on_the_results": {"notes": ["The k-mesh may be coarse for the vibrations. It wasn't refined further, since a small error in their forces would change the static permittivity by under 4%.", "The least direct gap is only 1.49 eV in r²SCAN+U, whose gaps are usually too narrow, so the electronic permittivity and the figures that grow with it may be too large. In our tests r²SCAN's ε∞ was 7% above measurement in GaAs, but 29% in Cu₂O, whose band edge has d states.", "Of the 4.15 that the ions add to the mean permittivity, 0.84 comes from the vibration at 327 cm⁻¹ (kinetic energy 76% Mg and 15% Ni), 0.64 from that at 256 cm⁻¹ (69% Mg, 20% Ni and 12% O) and 0.54 from that at 590 cm⁻¹ (77% O and 23% Ni). The lowest vibration that adds 0.1 or more is at 247 cm⁻¹ (50% O, 35% Ni and 15% Mg), and adds 0.15. The polar vibrations' mean frequency, weighted by what each adds and taken over inverse squares, is 367 cm⁻¹.", "The lowest optical vibration's kinetic energy is 83% Mg and 15% O, and the highest one's 95% O.", "The structure's symmetry forbids piezoelectricity.", "The remaining notes are on the crystal's structure and ground state.", "Learned potentials relaxed some other structures of this formula and put them higher, and DFT didn't calculate them, so one may still be lower."]}, "run_times": {"this_property": ["r²SCAN+U DFPT Γ-point phonons, permittivity and Born charges with their ground state (13 atoms, 189 k-points, further k-points of its own for the field's response): 65 s on 16 vCPUs (AMD EPYC)."]}}